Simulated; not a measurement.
{"fragment": "Al", "formula": "Al", "covered_by": "P*, 5 in the cell, or 5.5 a nm²", "face": "CoAl(110)", "about": "Part of a network of reactions for the thermal atomic layer deposition of CoAl on itself. The slab was cut from the crystal at rev-vdW-DF2's lattice (a = 2.839 Å), and is 6.2 Å thick, with its lowest 50% of atoms held and Al and Co outermost. It's the face that NiAl and RhAl have lowest in rev-vdW-DF2, and its surface energy is 5% above that of CoAl's own lowest, (210), at the middle of the film's range of chemical potentials. In rev-vdW-DF2's tests of this slab with Cl, CO and an adatom, a finer k-mesh than the energies' moved an energy of adsorption by up to 0.02 eV (0.8%), a wider cell (where the site was the same) by 0.006 eV (0.3%), and more held layers by 0.04 eV (1.9%), where the percentages are of those energies' mean size. The clean slab has no moment in rev-vdW-DF2, but r²SCAN+rVV10 has a magnetic state that is 41 meV an atom lower, which isn't used.", "method": "Plane-wave PAW DFT in our DFT code. rev-vdW-DF2 made the structures and vibrations, from starts that learned potentials proposed, and r²SCAN+rVV10, optB88-vdW and RPBE are single points on those structures. optB88-vdW is close kin to rev-vdW-DF2, so their agreement shows little. RPBE has no dispersion, so it binds large fragments too weakly, to the slab and to each other. A star marks what is adsorbed. Energies are electronic, with no zero-point energy unless they say so. PET-MAD ran with D3 dispersion. The slab is Al32Co32, with its lowest 32 atoms held, in a cell of 0.91 nm² by 22.5 Å, with a dipole correction. Its k-mesh is 2×2 shifted for structures and 3×3 shifted for energies, which are extrapolated from a Gaussian smearing of 0.2 eV. Each energy had a search for lower electronic states. rev-vdW-DF2's also tested for a magnet, and the other methods have spin only where it found one. In a bond or a structure the slab's atoms are marked (s) and the layer's (l), and z is from the slab's highest atom under the layer alone. Atoms count as bonded within 1.22 times the sum of their covalent radii plus 0.1 Å, and hollows of different stacking aren't told apart. Wavenumbers are with the slab held still, so by the reduced mass the stretch of a bond to one of its atoms is too low, by up to about half where that atom is much the lighter. The layer is held still too, so the stretch of a heavy atom's bond to one of its light atoms can be several times too low. The layer serves as the surface. Its atoms stay near their places in the lowest arrangement found in which all touch the slab, and none of the slab's moves by over about 1.8 Å. Each energy is taken against that layer alone. Whatever the equation names is added to the whole layer. Whether such a layer would form, or last at a process's temperature, isn't tested here.", "the_layer_alone_in_rev-vdW-DF2": {"copies_by_their_bonds": {"P to 2 Al and 2 Co": 5}}, "known_errors": ["Against 9 binding energies of H, O and small molecules on Ru, Rh and Ir, derived from measurements, the mean absolute error was 0.33 eV (29% of the mean size) in rev-vdW-DF2, 0.49 (43%) in r²SCAN+rVV10, 0.33 (29%) in optB88-vdW and 0.29 (25%) in RPBE. In rev-vdW-DF2, all of them were too strong. RPBE's error is mostly that of NH₃ and two alkanes, which it binds too weakly or not at all. In rev-vdW-DF2, 7 differences between them of over 0.2 eV (0.61 on average) were 25% off, and 100% had the right sign. So rev-vdW-DF2 missed our pass mark (0.2 eV and 25%, with differences under 50% off and 85% right in sign). Trends between faces are barely tested. No measured case had a halogen, a precursor or a large ligand, or was on Mo or a compound.", "That check is of clean faces. Among spectators only two values were checked, water's binding among O on Ru and CO's barrier to burning among O on Rh (with 0.44 of a layer, against the measured 0.5), and the mean absolute error was 0.18 eV (20% of the mean size) in rev-vdW-DF2, 0.33 (37%) in r²SCAN+rVV10, 0.18 (21%) in optB88-vdW and 0.27 (30%) in RPBE. These are too few for a pass.", "A lower arrangement may exist. A fragment that is no step's reactant has seldom had such a start.", "Of 161 random states and tops on covered faces, a search twice as long from another seed found one lower by over 0.1 eV for 29 (18%), by 1.12 eV at most, and only a higher one for 25. It found one for 1 of the 2 that had none.", "In 14 random cases with no spin in the narrower cells, VASP's r²SCAN+rVV10 gave the saddles' heights over their two ends within 0.008 eV of this program's on average (1.0% of their mean size), and 0.04 eV at worst."], "search": "The learned potential PET-MAD relaxed 32 starts. Another learned potential relaxed the lowest again, with more starts. DFT relaxed 3 of the proposed structures.", "reaction": "Al(solid) → Al*", "its_energy_eV": {"covered": {"rev-vdW-DF2": -0.58, "r²SCAN+rVV10": -0.66, "optB88-vdW": -0.57, "RPBE": -0.37, "range": "0.29 eV, 53% of their mean size (0.09 eV without RPBE)", "signs": "agree"}, "clean": {"rev-vdW-DF2": -0.56, "r²SCAN+rVV10": -0.54, "optB88-vdW": -0.6, "RPBE": -0.34}}, "rise_from_the_clean_face_eV": {"rev-vdW-DF2": -0.01, "r²SCAN+rVV10": -0.11, "optB88-vdW": 0.03, "RPBE": -0.02, "range": "0.14 eV, of values near zero (0.14 eV without RPBE)", "signs": "too near zero to tell"}, "in_rev-vdW-DF2": {"bonded": "Al to 2 Al and 1 Co and 3 P", "bonded_on_the_clean_face": "Al to 2 Al and 2 Co", "bonds_to_the_slab_Å": {"Al1–P(l)": [2.44, 2.46, 2.48], "Al1–Al(s)": [2.69, 2.7], "Al1–Co(s)": [2.91]}, "bader_charge_e": 1.4, "work_function_eV": {"the_layer_alone": 5.44, "with_it": 5.02}, "wavenumbers_cm-1": "175 222 288", "moment_of_the_cell_μB": {"the_layer_alone": 2.78, "with_it": 0}, "structure_Å": "Al1 0.00 0.00 2.10; Al(s) -0.90 -1.27 -0.10; Al(s) 0.77 1.20 -0.18; Co(s) 1.54 -1.13 -0.10; P(l) 2.39 0.06 1.62; P(l) -2.42 -0.14 1.71; P(l) -0.66 2.33 1.60"}, "doubts": ["Some of these results are doubtful; see the notes after them."], "notes_on_the_results": {"doubts": ["The layer alone has a moment, but r²SCAN+rVV10 would make the whole slab a magnet. So that method ran without spin, and its energy includes rev-vdW-DF2's change with spin, of -0.05 eV.", "The layer alone has a moment in RPBE that differs from rev-vdW-DF2's by over 2 μB, so that energy may include the slab's own magnetism."]}, "run_times": ["a search for a fragment's layers with the learned potential PET-MAD (84 atoms): 2,262 s on 16 vCPUs (AMD EPYC).", "anneals by molecular dynamics, and relaxations with a learned potential, and not DFT (69 atoms): 92 s on one shared H100.", "relaxations with a learned potential, and not DFT, 2 runs (69 to 70 atoms): 1 to 5 s each on one shared H100.", "rev-vdW-DF2 relaxation of a slab in our DFT code, 7 runs (69 to 70 atoms): 39 to 85 s each on 16 vCPUs (AMD EPYC, Intel Xeon).", "rev-vdW-DF2 single point on a slab in our DFT code, with a search for lower electronic states, 4 runs (69 to 70 atoms): 27 to 843 s each on 16 vCPUs (AMD EPYC, Intel Xeon).", "a search for a fragment's poses with the learned potential PET-MAD (70 atoms): 82 s on 16 vCPUs (AMD EPYC).", "r²SCAN+rVV10 single point on a slab in our DFT code, with a search for lower electronic states, 2 runs (69 to 70 atoms): 70 to 121 s each on 16 vCPUs (AMD EPYC).", "optB88-vdW single point on a slab in our DFT code, with a search for lower electronic states, 2 runs (69 to 70 atoms): 40 to 556 s each on 16 vCPUs (AMD EPYC).", "RPBE single point on a slab in our DFT code, with a search for lower electronic states, 2 runs (69 to 70 atoms): 24 to 457 s each on 16 vCPUs (AMD EPYC).", "rev-vdW-DF2 force constants of an adsorbate by finite differences in our DFT code (70 atoms): 50 s on 16 vCPUs (AMD EPYC)."]}